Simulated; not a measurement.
{"formula": "Y3Al5O12", "space_group": "Ia-3d", "property": "a dopant's or impurity's charge states, levels and formation energy", "of": {"defect": "Ti on Al's site", "site": ["Al", "16a", 0, 0, 0]}, "series": ["Guests on Al's site in Y3Al5O12 (Ia-3d)", "Ti on Al's site in different crystals"], "results": {"r²SCAN": {"method": {"name": "r²SCAN supercell at one k-point, searched from several starting structures in PBEsol, corrected for its size, and set against HSE06's band edges, with the energies of the states that are stable or nearly so from a larger supercell of 160 atoms", "program": "VASP 6.6.1 for the supercells and the alignment of the band edges, and our DFT code for the host's permittivities, gap in HSE06 and competing phases, with our own scripts for the search, the relaxations and the size correction", "known_error": "As it's run here, against 45 measured levels of 3d metals on a site (19 in Si or Ge), this method was 0.21 eV off on average, or 17% of the gap (101% at worst), and mostly too high, where guessing mid-gap is 24% off. Any that it didn't find in the gap (8) count as at its edge. That missed our pass mark, since it often mistook the change from one guest to another. As it's run here, 30 levels of 3d metals were 0.19 eV from measured ones on average, or 22% of their mean depth, and mostly too high. Any that it didn't find in the gap (1) count as at its edge. The tests of the method as it's run here weren't blind: the calculation, and our rules for which values count, were refined after results on those cases had been seen, though nothing was fitted to them. With earlier builds and no larger supercell, a blind test passed our mark on 28 levels of Ti to Cu, nearly all in tetrahedral semiconductors, whose depths were 0.18 eV from measured ones on average (21% of the mean depth), though both in gaps of over 3.5 eV were 0.8 eV too high. Formation energies were checked only for 8 interstitial 3d metals in Si, and were 0.43 eV (16%) from measured ones on average, and mostly too low.", "formation_energies": "They are VASP's, all lowered by 0.19 eV, which is our DFT code's difference from it on single points at a charge of +1, each with its own elements. That is because VASP's PAW files here are lighter."}, "values": {"host_band_gap_in_HSE06_eV": 6.25, "stable_charges": [1, 0, -1], "transition_levels": [{"charges": "+1/0", "above_valence_band_eV": 4.52, "below_conduction_band_eV": 1.73}, {"charges": "0/-1", "above_valence_band_eV": 6.02, "below_conduction_band_eV": 0.23}], "formation_energy_with_fermi_level_at_valence_band_top_eV": {"+1": -4.22, "0": 0.3, "-1": 6.32, "-2": 12.84, "-3": 19.66}, "formation_energy_with_fermi_level_in_mid_gap_eV": -1.09, "growth_for_these_energies": {"favours_the_defect": "most", "chemical_potentials_from_elements_at_0_K_eV": {"Ti": -0.98, "Al": -1.43}, "in_equilibrium_with": ["solid TiO from the Materials Project", "solid Y₃Ti₄O₁₂ (structure by analogy)", "solid Y₂TiO₅ from the Materials Project"]}, "unpaired_electrons": {"+1": 0, "0": 1, "-1": 2}, "capture_of_a_carrier": {"charge_before": 0, "captures": "hole", "zero_phonon_line_eV": 4.52, "relaxation_energy_eV": 1.13, "mean_phonon_energy_meV": 79, "huang_rhys_factor": 14.3, "classical_barrier_to_nonradiative_capture_eV": 2.56, "emission_peak_if_radiative_eV": 3.4, "emission_width_at_300_K_eV": 0.73}}, "bader_charges": {"method": "Bader's partition of r²SCAN's density in our DFT code, on VASP's structures and spins, in units of e. They are usually much smaller than formal charges.", "by_the_cell's_charge": {"+1": {"guest": 2.4, "atom_that_it_replaces": 2.61, "nearest_neighbours": [{"element": "O", "count": 6, "mean_charge": -1.49, "in_the_perfect_crystal": -1.64}]}, "0": {"guest": 2.04, "atom_that_it_replaces": 2.61, "nearest_neighbours": [{"element": "O", "count": 6, "mean_charge": -1.55, "in_the_perfect_crystal": -1.64}]}, "−1": {"guest": 1.79, "atom_that_it_replaces": 2.61, "nearest_neighbours": [{"element": "O", "count": 6, "mean_charge": -1.58, "in_the_perfect_crystal": -1.64}]}}}, "second_code": {"method": "Our DFT code repeated the stable states in r²SCAN as single points on VASP's structures and spins, with its own PAW files and its own energies of the elements. It then searched each for a lower electronic state, with the spin free and the atoms held. The structures, the band edges, any change in a larger supercell and any hydrogen-like estimate are taken from the first calculation, so those aren't checked.", "levels_above_valence_band": {"(+1/0)": {"VASP_eV": 4.52, "dft_eV": 4.52, "difference_as_percent_of_the_gap": 0.0}, "(0/−1)": {"VASP_eV": 6.02, "dft_eV": 6.03, "difference_as_percent_of_the_gap": 0.2}}, "formation_energy_from_the_elements_in_mid_gap": {"dft_eV": -0.64, "difference_as_percent": -41.0}, "search_by_charge": {"+1": "It found no state more than 0.05 eV lower.", "0": "It found no state more than 0.05 eV lower.", "−1": "It found no state more than 0.05 eV lower."}}, "g0w0": {"method": "Our DFT code ran G₀W₀ from r²SCAN, without spin–orbit coupling, on the host's own cell, with a k-mesh of 2×2×2, and on the defect's closed shells, with the supercell's 80 sites and one k-point. A closed shell's quasiparticle gives the level with the atoms held, and our own code corrects that for the cell's size, taking its charge as a point. VASP's energy of the relaxation that follows is added where an electron leaves, and subtracted where one arrives. A level that takes several electrons at once is the mean of its steps. These levels weren't converged in the cell's size or checked against measurements, and a d or f level can depend strongly on the functional from which G₀W₀ starts.", "host's_gap_eV": 7.38, "levels": {"(+1/0)": {"r²SCAN's_level_as_percent_of_HSE06's_gap": 72, "G₀W₀'s_level_above_its_valence_band_eV": 4.68, "as_percent_of_its_gap": 63, "steps": [{"from_charge": 1, "to_charge": 0, "G₀W₀'s_level_with_the_atoms_held_eV": 5.79, "r²SCAN's_relaxation_energy_eV": 1.1, "change_in_a_larger_supercell_eV": -0.01}]}}}}, "HSE06": {"method": {"name": "HSE06 supercell at one k-point, with the atoms relaxed from where r²SCAN left them after a search in PBEsol, and also from where the other hybrid did, and corrected for its size, with r²SCAN's changes of energy in a larger supercell of 160 atoms", "program": "Our DFT code, after the semilocal runs in VASP 6.6.1, with our own scripts for the search, the relaxations and the size correction", "known_error": "As it's run here, against 45 measured levels of 3d metals on a site (19 in Si or Ge), this method was 0.18 eV off on average, or 16% of the gap (101% at worst), where guessing mid-gap is 24% off. Any that it didn't find in the gap (7) count as at its edge. That missed our pass mark, since it often mistook the change from one guest to another. As it's run here, 30 levels of 3d metals were 0.18 eV from measured ones on average, or 21% of their mean depth. Any that it didn't find in the gap (5) count as at its edge. The tests of the method as it's run here weren't blind: the calculation, and our rules for which values count, were refined after results on those cases had been seen, though nothing was fitted to them."}, "values": {"host_band_gap_eV": 6.28, "stable_charges": [1, 0, -1], "transition_levels": [{"charges": "+1/0", "above_valence_band_eV": 4.17, "below_conduction_band_eV": 2.12}, {"charges": "0/-1", "above_valence_band_eV": 6.13, "below_conduction_band_eV": 0.16}], "capture_of_a_carrier": {"charge_before": 0, "captures": "hole", "zero_phonon_line_eV": 4.17, "relaxation_energy_eV": 1.14, "mean_phonon_energy_meV": 81, "huang_rhys_factor": 14.2, "classical_barrier_to_nonradiative_capture_eV": 2.0, "emission_peak_if_radiative_eV": 3.03, "emission_width_at_300_K_eV": 0.75}}}, "DD-RSH-CAM": {"method": {"name": "DD-RSH-CAM supercell at one k-point, with the atoms relaxed from where r²SCAN left them after a search in PBEsol, and corrected for its size, with r²SCAN's changes of energy in a larger supercell of 160 atoms", "program": "Our DFT code, after the semilocal runs in VASP 6.6.1, with our own scripts for the search, the relaxations and the size correction", "known_error": "As it's run here, against 42 measured levels of 3d metals on a site (19 in Si or Ge), this method was 0.23 eV off on average, or 19% of the gap (89% at worst), where guessing mid-gap is 24% off. Any that it didn't find in the gap (7) count as at its edge. That missed our pass mark, since it often mistook the change from one guest to another. It gave no value for 3 more. As it's run here, 27 levels of 3d metals were 0.44 eV from measured ones on average, or 51% of their mean depth. We count that as a miss. Any that it didn't find in the gap (7) count as at its edge. It gave no value for 3 more, which may be the harder ones. The tests of the method as it's run here weren't blind: the calculation, and our rules for which values count, were refined after results on those cases had been seen, though nothing was fitted to them."}, "values": {"host_band_gap_eV": 8.08, "stable_charges": [1, 0, -1, -2], "transition_levels": [{"charges": "+1/0", "above_valence_band_eV": 4.97, "below_conduction_band_eV": 3.11}, {"charges": "0/-1", "above_valence_band_eV": 7.33, "below_conduction_band_eV": 0.75}, {"charges": "-1/-2", "above_valence_band_eV": 7.88, "below_conduction_band_eV": 0.19}], "capture_of_a_carrier": {"charge_before": 0, "captures": "hole", "zero_phonon_line_eV": 4.97, "relaxation_energy_eV": 1.26, "mean_phonon_energy_meV": 82, "huang_rhys_factor": 15.3, "classical_barrier_to_nonradiative_capture_eV": 2.73, "emission_peak_if_radiative_eV": 3.71, "emission_width_at_300_K_eV": 0.79}}}}, "formation_energy_from_the_elements_in_mid_gap": {"about": "The guest comes from its element at 0 K, and any atom that it replaces returns to its own, so no compound limits their chemical potentials. The Fermi level is in the middle of HSE06's gap, and each method has its own lowest charge there. The elements have r²SCAN's structures and magnetic orders in each method, but for weak moments and moves worth under 0.05 eV, and any change that r²SCAN found in a larger supercell is added in each. Unless it's noted otherwise, the r²SCAN and rev-vdW-DF2 values are VASP's, shifted by our DFT code's difference from it on single points in r²SCAN. The HSE06 value comes from the same code and supercells as its levels, with no dispersion forces. The rev-vdW-DF2 value comes from single points in VASP on r²SCAN's structures and spins, at each charge within 0.5 eV of the lowest in r²SCAN. HSE06's and rev-vdW-DF2's formation energies haven't been checked against measurements. HSE06's value rests on elemental Ti, and a hybrid is poorly suited to a metal with partly filled d bands.", "r²SCAN": {"program": "VASP, shifted towards our DFT code", "charge": 1, "energy_eV": -0.64}, "HSE06": {"program": "our DFT code", "charge": 1, "energy_eV": -0.77, "by_charge_with_fermi_level_at_valence_band_top_eV": {"+1": -3.92, "0": 0.25, "−1": 6.38}}, "rev-vdW-DF2": {"program": "VASP, shifted towards our DFT code", "charge": 1, "energy_eV": -0.48}, "agreement": {"on_the_sign": "they agree", "spread_eV": 0.29, "spread_as_percent_of_the_mean_size": 46}}, "explaining_quantities": {"about": "These are for the first supercell, and the charges that came out stable, except those whose energy is only an estimate. Each functional relaxes from the last one's structure, and stops once it's predicted to gain under 8 meV more (16 in r²SCAN, after its first step), so distances may be a few hundredths of an Å off its own minimum, or still the last one's. One k-point can split bonds that should be equal, by as much as 6% for a soft centre in a narrow gap, and so a splitting of that size doesn't show a real distortion. A guest's move off its site may be false too. Orbitals are Kohn–Sham ones at the supercell's one k-point, which misses the band edges, and count from that functional's own valence-band top with no correction for the cell's charge, so they aren't transition levels. The nearest atoms needn't all be bonded.", "host_band_edges_on_r²SCAN's_structure_with_the_mean_potentials_aligned": {"r²SCAN": {"valence_band_top_eV": 0.0, "conduction_band_bottom_eV": 5.12}, "HSE06": {"valence_band_top_eV": -0.83, "conduction_band_bottom_eV": 5.42}}, "host_static_permittivity_in_r²SCAN_principal_values": [11.2, 11.2, 11.2], "r²SCAN": {"moments_and_shares": "within VASP's atomic spheres", "nearest_atoms_of_the_replaced_atom_Å": {"O": [1.92, 1.92, 1.92, 1.92, 1.92, 1.92]}, "by_charge": {"+1": {"no_atom_moved_in_this_functional": true, "nearest_atoms_Å": {"O": [1.95, 1.95, 1.95, 1.95, 1.96, 1.96]}, "guest_off_its_site_Å": 0.0, "largest_move_of_a_host_atom_Å": 0.05, "the_cell's_moment_μB": 0, "highest_filled_orbital": {"eV": -0.15, "percent_on_the_guest": 0}, "lowest_empty_orbital": {"eV": 3.77, "percent_on_the_guest": 88}}, "0": {"nearest_atoms_Å": {"O": [2.0, 2.0, 2.07, 2.07, 2.07, 2.07]}, "guest_off_its_site_Å": 0.0, "largest_move_of_a_host_atom_Å": 0.16, "the_cell's_moment_μB": 1, "moment_on_the_guest_μB": 0.89, "highest_filled_orbital": {"eV": 4.07, "percent_on_the_guest": 88}, "lowest_empty_orbital": {"eV": 4.96, "percent_on_the_guest": 88}}, "-1": {"nearest_atoms_Å": {"O": [2.06, 2.06, 2.1, 2.1, 2.1, 2.13]}, "guest_off_its_site_Å": 0.09, "largest_move_of_a_host_atom_Å": 0.24, "the_cell's_moment_μB": 2, "moment_on_the_guest_μB": 1.3, "highest_filled_orbital": {"eV": 4.82, "percent_on_the_guest": 58}, "lowest_empty_orbital": {"eV": 5.37, "percent_on_the_guest": 1}}}}, "HSE06": {"moments_and_shares": "Hirshfeld's and Voronoi's, in our DFT code", "nearest_atoms_of_the_replaced_atom_Å": {"O": [1.93, 1.93, 1.92, 1.93, 1.93, 1.93]}, "by_charge": {"+1": {"nearest_atoms_Å": {"O": [1.95, 1.95, 1.95, 1.95, 1.95, 1.95]}, "guest_off_its_site_Å": 0.0, "largest_move_of_a_host_atom_Å": 0.06, "the_cell's_moment_μB": 0, "highest_filled_orbital": {"eV": -0.15, "percent_on_the_guest": 0}, "lowest_empty_orbital": {"eV": 5.32, "percent_on_the_guest": 78}}, "0": {"nearest_atoms_Å": {"O": [1.99, 1.99, 2.05, 2.05, 2.05, 2.05]}, "guest_off_its_site_Å": 0.0, "largest_move_of_a_host_atom_Å": 0.14, "the_cell's_moment_μB": 1, "moment_on_the_guest_μB": 0.86, "highest_filled_orbital": {"eV": 3.61, "percent_on_the_guest": 78}, "lowest_empty_orbital": {"eV": 6.53, "percent_on_the_guest": 2}}, "-1": {"nearest_atoms_Å": {"O": [2.11, 2.12, 2.12, 2.12, 2.14, 2.15]}, "guest_off_its_site_Å": 0.01, "largest_move_of_a_host_atom_Å": 0.24, "the_cell's_moment_μB": 2, "moment_on_the_guest_μB": 1.57, "highest_filled_orbital": {"eV": 5.4, "percent_on_the_guest": 76}, "lowest_empty_orbital": {"eV": 6.57, "percent_on_the_guest": 1}}}}, "DD-RSH-CAM": {"moments_and_shares": "Hirshfeld's and Voronoi's, in our DFT code", "nearest_atoms_of_the_replaced_atom_Å": {"O": [1.92, 1.92, 1.92, 1.92, 1.92, 1.92]}, "by_charge": {"+1": {"nearest_atoms_Å": {"O": [1.94, 1.94, 1.94, 1.94, 1.94, 1.94]}, "guest_off_its_site_Å": 0.0, "largest_move_of_a_host_atom_Å": 0.06, "the_cell's_moment_μB": 0, "highest_filled_orbital": {"eV": -0.17, "percent_on_the_guest": 0}, "lowest_empty_orbital": {"eV": 7.53, "percent_on_the_guest": 76}}, "0": {"nearest_atoms_Å": {"O": [1.99, 1.99, 2.05, 2.05, 2.05, 2.05]}, "guest_off_its_site_Å": 0.0, "largest_move_of_a_host_atom_Å": 0.14, "the_cell's_moment_μB": 1, "moment_on_the_guest_μB": 0.87, "highest_filled_orbital": {"eV": 2.94, "percent_on_the_guest": 77}, "lowest_empty_orbital": {"eV": 8.34, "percent_on_the_guest": 0}}, "-1": {"nearest_atoms_Å": {"O": [2.13, 2.13, 2.13, 2.13, 2.15, 2.14]}, "guest_off_its_site_Å": 0.0, "largest_move_of_a_host_atom_Å": 0.24, "the_cell's_moment_μB": 2, "moment_on_the_guest_μB": 1.65, "highest_filled_orbital": {"eV": 5.32, "percent_on_the_guest": 78}, "lowest_empty_orbital": {"eV": 8.39, "percent_on_the_guest": 0}}, "-2": {"nearest_atoms_Å": {"O": [2.11, 2.12, 2.13, 2.13, 2.14, 2.16]}, "guest_off_its_site_Å": 0.03, "largest_move_of_a_host_atom_Å": 0.25, "the_cell's_moment_μB": 1, "moment_on_the_guest_μB": 1.59, "highest_filled_orbital": {"eV": 6.07, "percent_on_the_guest": 1}, "lowest_empty_orbital": {"eV": 8.41, "percent_on_the_guest": 0}}}}}, "structure": {"host": {"relaxed_in": "r²SCAN", "relaxed_by": "our DFT code", "cell": {"a": 12.01}, "sites": [["Y", "24c", 0.125, 0, 0.25], ["Al", "16a", 0, 0, 0], ["Al", "24d", 0.375, 0, 0.25], ["O", "96h", 0.0307, 0.0504, 0.649]], "starting_structure": "a measured one from the Crystallography Open Database"}, "defect_in_r²SCAN": {"supercell_vectors_Å": [[6.005, 6.005, -6.005], [6.005, 6.005, 6.005], [6.005, -6.005, -6.005]], "the_16_nearest_atoms_from_the_guest_by_charge_Å": {"+1": [["O", -0.38, 0.61, 1.81], ["O", -0.61, -1.82, 0.38], ["O", 1.82, -0.38, 0.61], ["O", -1.82, 0.38, -0.62], ["O", 0.61, 1.82, -0.38], ["O", 0.38, -0.61, -1.82], ["Al", -1.52, -0.01, 3.04], ["Al", 0.01, -3.04, 1.51], ["Al", -3.04, 1.52, 0.01], ["Al", 3.04, -1.52, -0.01], ["Al", -0.01, 3.04, -1.52], ["Al", 1.52, 0.01, -3.04], ["Y", 1.52, 0.01, 3.05], ["Y", -3.05, -1.52, -0.01], ["Y", -0.01, -3.05, -1.52], ["Y", 0.01, 3.05, 1.52]], "0": [["O", -0.65, -1.85, 0.38], ["O", 0.65, 1.85, -0.38], ["O", -1.91, 0.37, -0.69], ["O", 1.91, -0.37, 0.7], ["O", 0.38, -0.7, -1.91], ["O", -0.37, 0.7, 1.91], ["Y", -1.51, -0.01, -3.02], ["Y", 1.51, 0.01, 3.02], ["Y", 0.01, 3.03, 1.51], ["Y", -0.01, -3.03, -1.52], ["Y", -3.04, -1.5, -0.02], ["Y", 3.04, 1.5, 0.02], ["Al", 0.0, 3.04, -1.51], ["Al", 0.0, -3.04, 1.52], ["Al", -3.05, 1.51, 0.0], ["Al", 3.05, -1.51, 0.0]], "-1": [["O", 0.49, -0.63, -1.89], ["O", -1.88, 0.5, -0.66], ["O", -0.69, -1.91, 0.51], ["O", 1.94, -0.34, 0.74], ["O", -0.33, 0.73, 1.94], ["O", 0.76, 1.97, -0.34], ["Y", 0.01, -2.91, -1.44], ["Y", -2.92, -1.44, 0.01], ["Y", -1.45, 0.01, -2.95], ["Y", 3.03, 1.54, 0.05], ["Y", 0.05, 3.04, 1.53], ["Y", 1.55, 0.06, 3.05], ["Al", 3.09, -1.46, 0.06], ["Al", -3.03, 1.59, 0.05], ["Al", -1.47, 0.05, 3.1], ["Al", 1.58, 0.07, -3.04]]}}}, "notes": {"on all the methods": ["Charges from +1 to −3 were calculated, in a supercell of 80 atoms whose images lie 10.4 Å apart. There, at one mean-value k-point, away from Γ, VASP relaxed 65 defect structures with PBEsol, and then, with r²SCAN, the best at each charge that the defect held. A relaxation stops, often at its first step in the second functional, once it is predicted to gain under 4 meV more in the first or 8 meV in the second (16 after its first step), and that gain is counted. One that runs out of steps may have up to 50 meV left. The size correction (after Kumagai and Oba) uses a static permittivity of 11.2. Of the structures in PBEsol, 24 began from random distortions on the reported site, at charges of +1, 0, −1 and −2, and one of these came to no usable end. Where PBEsol left other forms near the best there, the lowest few were relaxed in r²SCAN too. Last, two in PBEsol began from the best structure of a nearby charge. That stage found no clearly lower state that is counted. Each of two sites of Al had its own search through the charges. The numbers here are for the site Al1, on which the defect costs least in r²SCAN, to within 0.05 eV, at a charge of 0.", "The levels on the other site are only for information, and are from r²SCAN's energies in the first supercell, counted from HSE06's valence-band top. On Al2 it costs 0.40 eV more in mid-gap, and has (+1/0) at 4.87 eV; (0/−1) at 5.81 eV.", "Only the nearest neighbours are listed, so longer bonds may be left out.", "An element's sites are numbered in the order in which the structure lists them.", "Every value leaves out spin–orbit coupling, which in r²SCAN hardly changes the host's gap.", "The host was relaxed with its symmetry kept. On a coarser k-mesh that both codes took, VASP's gap with the supercell's PAW files differs from our DFT code's in HSE06 by +0.012 eV (+0.2%).", "DD-RSH-CAM's share of exact exchange comes from the electronic permittivity in r²SCAN, and wasn't made self-consistent. Fitted to the screening in the random-phase approximation on r²SCAN's bands, its inverse range is 1.45 Å⁻¹.", "The search can still miss a lower structure. In 91 settled defects of a random sample, twelve further random starting structures at each charge that they held lowered the least energy at some Fermi level by over 0.1 eV in 11, in r²SCAN's first supercell. The median of those falls was 0.4 eV (17% of the gap), and the largest 1.9 eV. Counting unstable charges too, 27 of 424 states fell by over 0.1 eV. This record's values include no such further random structures.", "To scale any error here, 0.1 eV is 1.6% of this crystal's gap in HSE06. The tests and other runs of ours that the methods' notes cite mostly used earlier builds of the programs."], "on r²SCAN": ["Aligned by the mean electrostatic potential, HSE06's valence-band top lies 0.83 eV below r²SCAN's, and its conduction-band bottom 0.31 eV above r²SCAN's, whose gap is 5.12 eV with the supercell's settings. Unless it is said below, a deep level stays put while those edges move, so its depth changes by that edge's shift.", "With r²SCAN, VASP also relaxed the states that are stable or nearly so in a larger supercell, of 160 atoms whose images lie 12.0 Å apart, and corrected them likewise. That changed their energies by −0.01 eV at +1, −0.02 eV at 0 and −0.05 eV at −1. One more state was run in that cell, but at a charge of −2, a carrier that was held in the first cell didn't stay localised there by our test, which can be too strict, so its energy is less sure. The results include those changes, while the structures and the relaxation that follows a capture are the first cell's. Any other charge takes the change of the nearest one that was repeated. Counting from the valence-band top, the first cell alone gave (+1/0) at 4.54 eV; (0/−1) at 6.05 eV.", "At a charge of +1, it has 6 O at 1.95 Å, where Al had 6 O at 1.92 Å. At a charge of 0, with one unpaired electron and 92% of the atoms' spin on one Ti, it has 6 O at 2.00 to 2.07 Å, where Al had 6 O at 1.92 Å. At a charge of −1, with two unpaired electrons and 77% of the atoms' spin on one Ti, it has 6 O at 2.06 to 2.13 Å, where Al had 6 O at 1.92 Å.", "At a charge of 0 the defect can capture a hole from the valence-band top, which frees 4.52 eV. The atoms then move, by 1.3 amu^½ Å in mass-weighted distance, and give 1.13 eV to phonons, so the emission peaks at 3.40 eV. Of that relaxation, 0.41 eV is the correction for the cell's size, mostly for the ions' polarisation beyond it. The motion and its forces are only those within the cell. By the forces that set off that motion, the phonons' mean energy is 79 meV, and so the Huang–Rhys factor is 14. That makes the band 0.70 eV wide at half its height in the cold, and 0.73 eV at 300 K. The two states' parabolas cross 2.6 eV up, which is the classical barrier to capture without light. Any error in HSE06's gap passes into these energies. Stiff modes rule the phonons' mean energy, so the Huang–Rhys factor is a lower bound. This isn't the light of a transition within Ti's own d or f shells, which wasn't calculated. The hole is taken from its band's edge, though by this method it first traps itself in this crystal, by 0.66 eV, which would lower the zero-phonon line by as much. In our tests of an earlier version of this method in GaN, emission peaks were 0.15 to 0.9 eV too low, or 4 to 26% of its gap.", "Where Ti has a partly filled d or f shell, its levels are less sure, since r²SCAN misplaces such a shell.", "O₂ is taken as no richer than at 1000 K and 1 bar, and all else is at 0 K. With the Fermi level less than 4.22 eV above the valence-band top its energy is below zero, so it would form until it had pushed the Fermi level back.", "At a charge of −2 and −3, where it isn't stable, the last carriers may be the band's own, which only so small a cell holds near the defect. The level (0/−1) lies inside r²SCAN's own conduction band, and would leave the gap if it moved with that edge to HSE06's. By this method, the last electron at a charge of −1 is bound hardly more deeply, if at all, than one that traps itself in the perfect crystal, which gains perhaps 0.25 eV with its self-interaction avoided. So it may belong or pass to the host, and that charge may not be stable. HSE06 often makes so wide a gap too narrow, by a few tenths of an eV or, in the widest, by over 2 eV, so levels may lie further from one edge or both than is given, and one just inside the true gap may be missed. The edges' error also passes into the formation energies of charged states, and of those with a shallow or localised carrier.", "The chemical potentials rest on energies at 0 K in r²SCAN, by our DFT code, of the elements, the host and any competing phases, each relaxed within its symmetry and searched for lower magnetic states in small cells. Those phases were picked from lists of known and predicted crystals by earlier calculations and learned potentials' estimates, so one may have been missed. Unmeasured cells that seem to be only the host with a little of the guest weren't counted.", "The potentials depend on a compound of which our lists have no measured structure. If it isn't really so stable, the defect would usually cost less."], "on HSE06": ["Our DFT code then relaxed the perfect cell and seven of the defect's structures in HSE06, on the same lattice. The perfect cell's atoms moved by up to 0.01 Å, which gained 0.02 eV, and the defect's structures were given the same moves beforehand. The valence-band top and the gap of 6.28 eV are HSE06's by our DFT code for the crystal's own cell, whose atoms were relaxed likewise, but on a k-mesh and with its symmetry kept. That widened the gap by 0.03 eV.", "At each structure's end our DFT code searched for a lower electronic state, with the net spin free. The atoms were held in that search, so it can miss a state that is lower only once they have moved. For the states that count it found none more than 0.03 eV lower.", "At a charge of −3 the defect was also relaxed from the structure and spin that it has in DD-RSH-CAM, which gave no clearly lower state that it holds tightly.", "With r²SCAN, VASP also relaxed the states that are stable or nearly so in a larger supercell, of 160 atoms whose images lie 12.0 Å apart, and corrected them likewise. That changed their energies by −0.01 eV at +1, −0.02 eV at 0 and −0.05 eV at −1. One more state was run in that cell, but at a charge of −2, a carrier that was held in the first cell didn't stay localised there by our test, which can be too strict, so its energy is less sure. HSE06 wasn't run in that cell, and its energies at those charges are given the same changes. Any other charge takes the change of the nearest one that was repeated.", "As the Fermi level rises through the gap, the defect's charge goes from +1 to 0, then −1. (+1/0) lies 4.17 eV above the valence-band top and 2.12 eV below the conduction-band bottom. (0/−1) lies 6.13 eV above the valence-band top and 0.16 eV below the conduction-band bottom.", "Counting from the valence-band top, the study from r²SCAN's energies, in HSE06's gap of 6.25 eV on r²SCAN's structure, has (+1/0) at 4.52 eV; (0/−1) at 6.02 eV.", "At a charge of +1, it has 6 O at 1.95 Å, where Al had 6 O at 1.93 Å. At a charge of 0, with one unpaired electron and 85% of the atoms' spin on one Ti, it has 6 O at 1.99 to 2.05 Å, where Al had 6 O at 1.93 Å. At a charge of −1, with two unpaired electrons and 79% of the atoms' spin on one Ti, it has 6 O at 2.11 to 2.15 Å, where Al had 6 O at 1.93 Å.", "The defect's own relaxation in HSE06 gained 0.01 eV at +1, 0.02 eV at 0, 0.09 eV at −1, 0.03 eV at −2 and 0.02 eV at −3.", "At a charge of 0 the defect can capture a hole from the valence-band top, which frees 4.17 eV. The atoms then move, by 1.4 amu^½ Å in mass-weighted distance, and give 1.14 eV to phonons, so the emission peaks at 3.03 eV. Of that relaxation, 0.44 eV is the correction for the cell's size, mostly for the ions' polarisation beyond it. The motion and its forces are only those within the cell. By the forces that set off that motion, the phonons' mean energy is 81 meV, and so the Huang–Rhys factor is 14. That makes the band 0.71 eV wide at half its height in the cold, and 0.75 eV at 300 K. The two states' parabolas cross 2.0 eV up, which is the classical barrier to capture without light. Any error in HSE06's gap passes into these energies. Stiff modes rule the phonons' mean energy, so the Huang–Rhys factor is a lower bound. This isn't the light of a transition within Ti's own d or f shells, which wasn't calculated. This hybrid's light, as it's calculated here, wasn't checked against measurement.", "Where Ti has a partly filled d or f shell, its levels are less sure, since its starting structures and spins come from semilocal functionals, and a hybrid too can misplace such a shell.", "In the study in r²SCAN, the last electron at a charge of −1 is bound hardly more deeply, if at all, than one that traps itself in the perfect crystal, which gains perhaps 0.25 eV with its self-interaction avoided. So it may belong or pass to the host, and that charge may not be stable. HSE06 often makes so wide a gap too narrow, by a few tenths of an eV or, in the widest, by over 2 eV, so levels may lie further from one edge or both than is given, and one just inside the true gap may be missed."], "on DD-RSH-CAM": ["Our DFT code then relaxed the perfect cell and six of the defect's structures in DD-RSH-CAM, on the same lattice. The perfect cell's atoms moved by up to 0.02 Å, which gained 0.08 eV, and the defect's structures were given the same moves beforehand. The valence-band top and the gap of 8.08 eV are DD-RSH-CAM's by our DFT code for the crystal's own cell, whose atoms were relaxed likewise, but on a k-mesh and with its symmetry kept. That widened the gap by 0.01 eV. DD-RSH-CAM's share of exact exchange falls from 100% at short range to 29% at long range, which is the inverse of the crystal's electronic permittivity, and is half way between at 0.3 Å.", "At each structure's end our DFT code searched for a lower electronic state, with the net spin free. The atoms were held in that search, so it can miss a state that is lower only once they have moved. At a charge of −3 the state that counts is that search's, with opposed moments and no net spin, and lies 0.05 eV below the state with two unpaired electrons from which the search began, which is part of its gain on relaxing.", "With r²SCAN, VASP also relaxed the states that are stable or nearly so in a larger supercell, of 160 atoms whose images lie 12.0 Å apart, and corrected them likewise. That changed their energies by −0.01 eV at +1, −0.02 eV at 0 and −0.05 eV at −1. One more state was run in that cell, but at a charge of −2, a carrier that was held in the first cell didn't stay localised there by our test, which can be too strict, so its energy is less sure. DD-RSH-CAM wasn't run in that cell, and its energies at those charges are given the same changes. Any other charge takes the change of the nearest one that was repeated.", "As the Fermi level rises through the gap, the defect's charge goes from +1 to 0, then −1, then −2. (+1/0) lies 4.97 eV above the valence-band top and 3.11 eV below the conduction-band bottom. (0/−1) lies 7.33 eV above the valence-band top and 0.75 eV below the conduction-band bottom. (−1/−2) lies 7.88 eV above the valence-band top and 0.19 eV below the conduction-band bottom.", "Counting from the valence-band top, the study from r²SCAN's energies, in HSE06's gap of 6.3 eV, has (+1/0) at 4.52 eV; (0/−1) at 6.02 eV. That puts (+1/0) 1.73 eV and (0/−1) 0.23 eV below HSE06's conduction-band bottom.", "At a charge of +1, it has 6 O at 1.94 Å, where Al had 6 O at 1.92 Å. At a charge of 0, with one unpaired electron and 86% of the atoms' spin on one Ti, it has 6 O at 1.99 to 2.05 Å, where Al had 6 O at 1.92 Å. At a charge of −1, with two unpaired electrons and 83% of the atoms' spin on one Ti, it has 6 O at 2.13 Å, where Al had 6 O at 1.92 Å. At a charge of −2, with one unpaired electron and 63% of the atoms' spin on one Ti, it has 6 O at 2.11 to 2.16 Å, where Al had 6 O at 1.92 Å.", "The defect's own relaxation in DD-RSH-CAM gained 0.02 eV at +1, 0.02 eV at 0, 0.28 eV at −1, 0.15 eV at −2 and 0.16 eV at −3.", "At a charge of 0 the defect can capture a hole from the valence-band top, which frees 4.97 eV. The atoms then move, by 1.4 amu^½ Å in mass-weighted distance, and give 1.26 eV to phonons, so the emission peaks at 3.71 eV. Of that relaxation, 0.43 eV is the correction for the cell's size, mostly for the ions' polarisation beyond it. The motion and its forces are only those within the cell. By the forces that set off that motion, the phonons' mean energy is 82 meV, and so the Huang–Rhys factor is 15. That makes the band 0.76 eV wide at half its height in the cold, and 0.79 eV at 300 K. The two states' parabolas cross 2.7 eV up, which is the classical barrier to capture without light. Any error in DD-RSH-CAM's gap passes into these energies. Stiff modes rule the phonons' mean energy, so the Huang–Rhys factor is a lower bound. This isn't the light of a transition within Ti's own d or f shells, which wasn't calculated. This hybrid's light, as it's calculated here, wasn't checked against measurement.", "Where Ti has a partly filled d or f shell, its levels are less sure, since its starting structures and spins come from semilocal functionals, and a hybrid too can misplace such a shell. That near the conduction-band bottom, and at so high a charge, (−1/−2) may not lie in the gap at all, given the error of the correction for the cell's size.", "In the study in r²SCAN, the last electron at a charge of −1 and −2 is bound hardly more deeply, if at all, than one that traps itself in the perfect crystal, which gains perhaps 0.25 eV with its self-interaction avoided. So it may belong or pass to the host, and those charges may not be stable. In our tests on oxides of Zn, Cd or main-group metals, DD-RSH-CAM's gap was usually wider than the measured one, in nine of them by 0.7 eV on average. So this gap may be too wide, and levels may lie nearer one edge or both than is given."]}, "run_times": ["HSE06 single point, with a search for lower states, in our DFT code, 2 runs (80 atoms): 122 to 205 s each on 8 vCPUs (AMD EPYC).", "HSE06 relaxation, with a search for lower states, in our DFT code, 8 runs (80 atoms): 130 to 5,506 s each on 8 vCPUs (AMD EPYC, Intel Xeon).", "HSE06 band edges of the host in our DFT code (80 atoms): 66 s on 16 vCPUs (AMD EPYC).", "HSE06 relaxation of the host's own cell in our DFT code (80 atoms): 94 s on 8 vCPUs (AMD EPYC).", "HSE06 band edges of the host in our DFT code (80 atoms): 434 s on 8 vCPUs (Intel Xeon).", "DD-RSH-CAM single point, with a search for lower states, in our DFT code, 2 runs (80 atoms): 325 to 364 s each on 8 vCPUs (AMD EPYC, Intel Xeon).", "DD-RSH-CAM relaxation, with a search for lower states, in our DFT code, 7 runs (80 atoms): 237 to 8,487 s each on 8 vCPUs (AMD EPYC, Intel Xeon).", "DD-RSH-CAM band edges of the host in our DFT code (80 atoms): 80 s on 16 vCPUs (AMD EPYC).", "DD-RSH-CAM relaxation of the host's own cell in our DFT code (80 atoms): 570 s on 8 vCPUs (Intel Xeon).", "DD-RSH-CAM band edges of the host in our DFT code (80 atoms): 540 s on 8 vCPUs (Intel Xeon).", "HSE06 single point of a reference in our DFT code, 2 runs (1 to 2 atoms): 11 to 37 s each on 8 vCPUs (AMD EPYC).", "r²SCAN single point, with a search for lower states, in our DFT code, 4 runs (80 atoms): 51 to 192 s each on 8 vCPUs (AMD EPYC, Intel Xeon).", "r²SCAN single point of a reference in our DFT code, 2 runs (1 to 2 atoms): 3 to 6 s each on 8 vCPUs (AMD EPYC).", "G₀W₀ of the host in our DFT code (80 atoms): 156 s on 16 vCPUs (Intel Xeon).", "G₀W₀ of a doped supercell in our DFT code (80 atoms): 214 s on 16 vCPUs (Intel Xeon)."]}